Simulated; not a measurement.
{"formula": "ScPdSb", "space_group": "F-43m", "property": "Seebeck coefficient against doping and temperature", "of": {"carriers": "holes"}, "method": {"name": "Boltzmann equation at a constant relaxation time, on HSE06's bands with spin–orbit coupling, as our own script fitted them to its levels and r²SCAN's", "program": "The DFT code and BoltzTraP2 26.3.1", "known_error": "In our tests on 16 doped crystals with gaps under 1 eV in r²SCAN, it missed 66 measured coefficients by 20 μV/K in the median, and nine in ten by under 70."}, "notes": ["BoltzTraP2 interpolated the bands from 158 k-points that symmetry leaves distinct, and misses further points near the edges by about 1 meV.", "In an intermetallic compound of a transition metal, HSE06 can make the gap far too wide.", "The undoped values hang on the gap, and the coefficient above all on the assumption that electrons and holes have the same relaxation time. At 300 K they hold only for a perfect crystal, since a real one's defects can outnumber so few carriers.", "Each mass is that of one parabolic band with as many holes and the same conductivity or Seebeck coefficient. Those are of the holes alone, and count the undoped crystal's own among them.", "While one sign of carrier conducts, the coefficient depends on how the relaxation time changes with energy, and not on its length. The second set of values has scattering in proportion to the density of states, which in doped crystals missed measurements by more, nearly always falling short, and sometimes had the wrong sign.", "Doping only moves the Fermi level in the static crystal's bands, which is crude at 10²¹ per cm³. Phonon drag and polarons are left out, and whether the crystal can be so doped or so heated isn't calculated."], "caution": "Some of these results are doubtful; see the notes after them.", "structure": {"cell": {"a": 6.342}, "sites": [["Sc", "4a", 0, 0, 0], ["Pd", "4c", 0.25, 0.25, 0.25], ["Sb", "4b", 0.5, 0.5, 0.5]], "relaxed_in": "r²SCAN", "starting_structure": "a calculated one from the Materials Project"}, "values": {"net_doping_per_cm3": [1e+18, 1e+19, 1e+20, 1e+21], "seebeck_coefficient_microvolt_per_K": {"300 K": [415, 224, 81, 26], "600 K": [180, 300, 147, 52], "900 K": [63, 155, 192, 75]}, "seebeck_coefficient_with_scattering_by_density_of_states_microvolt_per_K": {"300 K": [357, 172, 45, 11], "600 K": [334, 253, 93, 22], "900 K": [230, 231, 133, 33]}, "conductivity_over_relaxation_time_1e18_per_ohm_m_s": {"300 K": [0.089, 0.88, 8.0, 64], "600 K": [0.26, 0.86, 7.8, 64], "900 K": [1.5, 1.8, 7.6, 64]}, "undoped_seebeck_coefficient_microvolt_per_K": {"300 K": 207, "600 K": 84, "900 K": 50}, "undoped_seebeck_coefficient_with_scattering_by_density_of_states_microvolt_per_K": {"300 K": 633, "600 K": 328, "900 K": 229}, "undoped_conductivity_over_relaxation_time_1e18_per_ohm_m_s": {"300 K": 0.0019, "600 K": 0.24, "900 K": 1.5}, "undoped_carriers_of_each_sign_per_cm3": {"300 K": 1.4e+16, "600 K": 1.9e+18, "900 K": 1.2e+19}, "fermi_level_below_the_valence_band_top_eV": {"300 K": [-0.06, 0.01, 0.13, 0.48], "600 K": [-0.13, -0.05, 0.11, 0.48], "900 K": [-0.12, -0.09, 0.08, 0.47]}, "conductivity_mass_in_electron_masses": {"300 K": [0.32, 0.32, 0.35, 0.44], "600 K": [0.34, 0.34, 0.36, 0.44], "900 K": [0.36, 0.36, 0.38, 0.44]}, "seebeck_mass_in_electron_masses": {"300 K": [0.54, 0.55, 0.61, 0.88], "600 K": [0.59, 0.6, 0.64, 0.87], "900 K": [0.65, 0.65, 0.68, 0.86]}, "highest_power_factor_over_relaxation_time_1e10_W_per_m_K2_s": {"300 K": 5.4, "600 K": 18, "900 K": 36}, "doping_at_that_power_factor_per_cm3": {"300 K": 4e+19, "600 K": 3e+20, "900 K": 6e+20}, "seebeck_coefficient_at_that_power_factor_microvolt_per_K": {"300 K": 129, "600 K": 98, "900 K": 93}, "with_a_coefficient_of_at_least_100_microvolt_per_K": {"highest_power_factor_over_relaxation_time_1e10_W_per_m_K2_s": {"600 K": 18, "900 K": 36}, "doping_at_that_power_factor_per_cm3": {"600 K": 2e+20, "900 K": 5e+20}, "seebeck_coefficient_at_that_power_factor_microvolt_per_K": {"600 K": 101, "900 K": 101}}, "gap_of_these_bands_eV": 0.4}, "ground_state": {"method": "r²SCAN", "program": "dft", "energy_above_hull_meV_per_atom": 0, "magnetic_order": "none"}, "notes_on_the_results": {"notes": ["The bands are r²SCAN's, corrected by a fit to HSE06's own levels at 58 k-points. Near the edges the fit misses a point that is left out of it by about 3 meV, on average.", "The bands have a gap of 0.40 eV, against a gap of 0.27 eV in r²SCAN with spin–orbit coupling.", "Within 0.3 eV of their top, the valence bands have maxima at Γ (one valley, shared by 2 bands) and at Γ (one valley, 0.26 eV lower).", "The undoped crystal's own electrons and holes change the coefficient by 10 μV/K or more up to 10¹⁹ per cm³ at 600 K and up to 10¹⁹ at 900 K, and the second set's often at heavier doping and lower temperature too. Those values hang on the gap, and on giving electrons and holes the same relaxation time.", "The highest power factor is sought among the dopings of 10¹⁷ to 10²¹ per cm³ that give the coefficient the carriers' own sign, and leave the Fermi level within 0.5 eV of the gap. At 600 and 900 K its coefficient is under 100 μV/K in size, so the carriers' own conduction of heat would leave a poor thermoelectric.", "The remaining notes are on the crystal's structure and ground state.", "Without spin–orbit coupling, a narrow gap in r²SCAN of a compound of Sb, Te, Hg or Tl can be too wide as well as too narrow."]}, "run_times": {"this_property": ["r²SCAN+SOC single point with band energies, 7 runs (3 atoms, 7×7×7 k-mesh): from 10 s (bands at 13 k-points) to 25 s (bands at 85 k-points) on 4 vCPUs, summing to 2.0 min.", "Gaussian-process model of a hybrid's correction to the bands, 3 runs: 1 s each on 4 vCPUs (AMD EPYC), summing to 3 s.", "HSE06+SOC single point with band energies, 2 runs (3 atoms, 5×5×5 k-mesh, light settings): 39 s (bands at 20 k-points) and 59 s (bands at 28 k-points) on 16 vCPUs (AMD EPYC).", "BoltzTraP2, band interpolation and Boltzmann transport (3 atoms, 12 bands, 158 irreducible k-points): 19 s on 4 vCPUs (AMD EPYC).", "BoltzTraP2, band interpolation and search for valleys (3 atoms, 12 bands, 158 irreducible k-points): 27 s on 4 vCPUs (AMD EPYC).", "Together these used 37 vCPU-minutes."]}}